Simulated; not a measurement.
{"formula": "Na2CeBr6", "space_group": "R-3", "property": "effective masses", "method": {"name": "r²SCAN+rVV10 without spin–orbit coupling or phonons, as the bare bands' conductivity masses, averaged over each edge's carriers at 300 K", "program": "The DFT code and BoltzTraP2 26.3.1"}, "notes": ["A carrier's mass is the harmonic mean over directions.", "The distance to the next band is the least at one k-point, among the states within 0.1 eV of the edge.", "A density-of-states mass gives the effective density of states at 300 K, and can lie under the conductivity mass where a band isn't parabolic.", "Values are capped at 50 mₑ. A heavier mass is only rough, and the interpolation's noise can make it far too light.", "Coordinates of k are in the reciprocal axes of the conventional cell.", "The remaining notes are on the crystal's structure and ground state.", "r²SCAN leaves the 4f electron of trivalent Ce at the Fermi level, which can make an insulator a metal. A partly filled 4f shell has several states in r²SCAN, and a calculation can end in one that is up to 0.1 eV per atom above the lowest.", "The gap of a halide in r²SCAN+rVV10 is typically 25 to 35% too narrow, by our tests."], "caution": "Some of these results are doubtful; see the notes after them.", "structure": {"cell": {"a": 7.258, "c": 18.736}, "sites": [["Na", "6c", 0, 0, 0.33], ["Ce", "3a", 0, 0, 0], ["Br", "18f", -0.007, 0.3132, 0.9155]], "relaxed_in": "r²SCAN+rVV10", "starting_structure": "a calculated one, made by putting other elements into a structure from the Materials Project or the Crystallography Open Database and relaxing it with the learned potential PET-OMat"}, "values": {"electron_mass_mₑ": "over 50", "electron_masses_by_direction_mₑ": {"in the ab plane": "over 50", "along c": "over 50"}, "electron_density_of_states_mass_mₑ": 42, "effective_density_of_conduction_states_at_300_K_per_cm3": 6.9e+21, "conduction_bottom_at": "zone-boundary point k = (0.5, 0, 0.5)", "distance_to_the_next_conduction_band_eV": 0.17, "hole_mass_mₑ": 3.7, "hole_masses_by_direction_mₑ": {"in the ab plane": 5.9, "along c": 2.1}, "hole_density_of_states_mass_mₑ": 6.1, "effective_density_of_valence_states_at_300_K_per_cm3": 3.8e+20, "valence_top_at": "Γ", "distance_to_the_next_valence_band_eV": 0.03}, "ground_state": {"method": "r²SCAN+rVV10", "program": "dft", "energy_above_hull_meV_per_atom": 1, "magnetic_order": "none"}, "notes_on_the_results": {"notes": ["The conduction band comes within 0.02 eV of its bottom at Γ too.", "Electrons, whose edge lies at the zone-boundary point k = (0.5, 0, 0.5): 67000 mₑ in the ab plane and 58000 along c, with a harmonic mean of 64000. Their band comes within 0.02 eV of that edge at Γ, where the gap counts as direct. Their density-of-states mass, with all bands and valleys, is 42.2 mₑ. At the edge's own wavevector, the next band lies 0.18 eV higher. Among the states within 0.1 eV of the edge, that vertical distance falls to about 0.17 eV.", "HSE06 puts the conduction bottom at zone-boundary point k = (0, 0, 1.5), so the electrons' masses may differ from these.", "The conduction band may be cerium's 4f, which r²SCAN misplaces.", "A check of the slopes at some points suggests that the interpolation makes the electrons about 10% too light.", "The remaining notes are on the crystal's structure and ground state.", "Its Ce comes out tetravalent, with no moment, which is doubtful in a compound without N, O, F or Cl: in our tests Ce was trivalent in all 30 such compounds that had a gap and a measured structure, though most of their formulas ask for that. So the real crystal, if it exists, may have moments on Ce, and then a narrower gap or none, whatever the method's usual error."], "on_the_method": {"known_error": "We have no test on bands as narrow as its electrons' and holes', whose masses depend strongly on the functional, and whose real carriers often hop as small polarons."}}, "run_times": {"this_property": ["r²SCAN+rVV10 single point with band energies, 3 runs (9 atoms, 50 k-points): from 6 s (bands at 1 k-point) to 19 s (bands at 40 k-points) on 4 vCPUs, summing to 39 s.", "r²SCAN+rVV10 single point with band energies, 4 runs (9 atoms, 50 k-points): from 6 s (bands at 267 k-points) to 24 s (bands at 320 k-points) on 16 vCPUs, summing to 58 s.", "BoltzTraP2, band interpolation and Boltzmann transport (9 atoms, 14 bands, 458 irreducible k-points): 25 s on 4 vCPUs (AMD EPYC).", "Together these used 20 vCPU-minutes."]}}